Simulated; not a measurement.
{"formula": "WO3", "space_group": "P4/nmm", "property": "Bader charges", "method": {"name": "r²SCAN, with Bader's analysis of the density", "program": "our DFT code", "known_error": "In our tests on over 100 crystals, our DFT code's and VASP's mean charges of an element differed by 0.01 e in the median, and by about 0.3 e at most, in perchlorates, where our DFT code's match a calculation with all the electrons."}, "notes": ["Sites are numbered by element in the order of the structure's list, and are given only where an element's atoms differ by 0.05 e or more.", "A Bader charge is not an oxidation state: in a salt it's usually smaller, and in an alloy it also counts how the atoms share the space.", "Our own script averages the atoms' charges, and gives any maximum of the density on a bond between two like atoms of a non-metal or metalloid to those atoms.", "The values leave out spin–orbit coupling.", "The remaining notes are on the crystal's structure and ground state.", "A real form can lie above another if it is made at high pressure or temperature. DFT can also misrank two forms, as r²SCAN puts rutile above anatase, and hcp Co above bcc."], "caution": "The crystal's structure or ground state is in some doubt; see the notes after the results.", "values": {"mean_charges_e": {"W": 3.2, "O": -1.07}, "charges_of_unlike_sites_e": {"O1": -1.0, "O2": -1.1}, "mean_basin_volumes_Å3": {"W": 8.9, "O": 14.9}}, "structure": {"origin_choice": 2, "cell": {"a": 5.301, "c": 3.969}, "sites": [["W", "2c", 0.25, 0.25, 0.0699], ["O", "2c", 0.25, 0.25, 0.5082], ["O", "4d", 0, 0, 0]], "relaxed_in": "r²SCAN", "starting_structure": "a calculated one from the Materials Project"}, "ground_state": {"method": "r²SCAN", "program": "our DFT code", "energy_above_hull_meV_per_atom": 10, "magnetic_order": "none"}, "notes_on_the_results": {"notes": ["The basins leave out 4% of the cell, where the density is under 0.001 electrons per bohr³.", "The remaining notes are on the crystal's structure and ground state.", "The crystal lies 10 meV per atom above another structure of this formula, a measured one (COD 2106293) in space group P-1.", "At its size, the gap in r²SCAN is typically 20 to 40% too narrow, by our tests, and can be under half the real one."]}, "run_times": {"this_property": ["Our DFT code, r²SCAN single point with Bader charges (8 atoms, 350 k-points): 9 s on 4 vCPUs (AMD EPYC)."]}}